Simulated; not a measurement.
{"formula": "Y7PBr12", "space_group": "R-3", "property": "relaxed structure and formation energy", "method": {"name": "r²SCAN+rVV10", "program": "dft"}, "notes": ["A learned potential took the relaxation's first steps, and DFT finished it. No distortion of lower symmetry was looked for, except any that an order of spins or orbitals brings, so the crystal may be unstable against one.", "The hull is built from a list of measured and predicted phases of these elements, in the same method. Most of those were relaxed by a learned potential and then loosely by DFT, which in a few left the potential's cell as it was.", "In our tests the cohesive energies of 22 transition metals missed by 0.4 eV per atom on average, and a compound carries its elements' errors in proportion.", "A label such as Y1 counts that element's sites, in the structure's order.", "Our list of phases has no other structure of this formula, so none was compared."], "caution": "Some of these results are doubtful; see the notes after them.", "values": {"formation_energy_eV_per_atom": -1.962, "energy_above_hull_meV_per_atom": 3, "cohesive_energy_eV_per_atom": 4.55, "band_gap_eV": 0.07, "gap_is_direct": true, "least_direct_gap_eV": 0.07, "density_g_per_cm3": 4.58, "volume_Å3_per_atom": 29.24, "magnetic_order": "none", "dimensions_of_bonding": 3, "is_polar": false, "nearest_neighbours_Å": {"Y–P": 2.6, "Y–Br": 2.83}, "neighbours": {"Y1": "6 Br at 2.83 Å [YBr₆ octahedron]", "Y2": "1 P at 2.60 Å, 5 Br (2 at 2.87, 2 at 2.91 and 1 at 2.98 Å) and 4 Y (2 at 3.65 and 2 at 3.72 Å) [YPBr₅ octahedron, angles 84 to 96°]", "P": "6 Y at 2.60 Å", "Br1": "3 Y (2 at 2.87 and 1 at 2.98 Å)", "Br2": "3 Y (1 at 2.83 and 2 at 2.91 Å)"}, "lowest_mixture_of_other_formulas": [{"formula": "YBr2", "space_group": "P6_3/mmc", "share_of_atoms": 0.75, "formation_energy_eV_per_atom": -1.941, "structure_is_by_analogy": true}, {"formula": "Y2PBr2", "space_group": "R-3m", "share_of_atoms": 0.25, "formation_energy_eV_per_atom": -2.035, "structure_is_from": "our own calculations"}], "energy_above_that_mixture_meV_per_atom": 3}, "structure": {"cell": {"a": 14.431, "c": 9.726}, "sites": [["Y", "3a", 0, 0, 0], ["Y", "18f", 0.0467, 0.1664, 0.3483], ["P", "3b", 0, 0, 0.5], ["Br", "18f", 0.0202, 0.5877, 0.1652], ["Br", "18f", 0.0515, 0.1837, 0.8401]], "relaxed_in": "r²SCAN+rVV10", "before_relaxation": {"source": "a calculated one from the Alexandria database", "space_group": "R-3", "cell": {"a": 14.745, "c": 9.879}, "sites": [["Y", "3a", 0, 0, 0], ["Y", "18f", 0.0451, 0.1642, 0.3504], ["P", "3b", 0, 0, 0.5], ["Br", "18f", 0.0228, 0.586, 0.1625], ["Br", "18f", 0.0495, 0.179, 0.8378]]}}, "notes_on_the_results": {"notes": ["With a gap as narrow as this crystal's, r²SCAN+rVV10 can put the wrong valley lowest, as it does in Ge.", "Through its 6 Br, Y1 shares edges with 6 Y. Through its 1 P and 5 Br, Y2 shares edges with 6 Y, and corners with 3 Y (Y–P/Br–Y 174 to 180°).", "The formation energy is relative to hcp Y (ferromagnetic in r²SCAN+rVV10, unlike the real metal; the moments lower that metal by about 40 meV per Y atom), black P (measured enthalpies usually start from red P or else from white P, which lies higher) and solid Br₂.", "The relaxed crystal is itself among the listed phases, one from Alexandria.", "No lower state came from starting with parallel spins.", "The band gap is direct, at the zone-boundary point k = (0.5, 0, 0.5). Here k is in the reciprocal axes of the conventional cell.", "In r²SCAN+rVV10, a gap as narrow as this crystal's is often half the real one, or less."], "on_the_method": {"known_error": "On compounds with a large volume per atom in our tests, it missed measured formation enthalpies by 0.06 eV per atom and volumes by 1.7% on average. Its competing phases and elements may have used any of our builds. Put on one zero, their energies agreed within 0.13 meV per atom in nine of ten, but about one magnetic run in fifty ended in another state."}}, "run_times": {"relaxation_and_ground_state": ["The learned potential PET-MAD, first guess at the structure, which DFT may not use (20 atoms): 13 s on 4 vCPUs (AMD EPYC).", "r²SCAN+rVV10 single point, 5 runs (20 atoms): from 6 s (28 k-points, spin-polarised, light settings) to 12 s (3×3×3 k-mesh, spin-polarised) on 16 vCPUs, summing to 44 s.", "r²SCAN+rVV10 single point (20 atoms, 28 k-points, light settings): 16 s on 4 vCPUs (Intel Xeon).", "r²SCAN+rVV10 relaxation (20 atoms, 28 k-points, 5 steps): 10 s on 16 vCPUs (AMD EPYC).", "r²SCAN+rVV10 single point with band energies, 2 runs (20 atoms, 54 k-points): 7 s (bands at 9 k-points) and 10 s (bands at 42 k-points) on 16 vCPUs (AMD EPYC).", "Together these used 21 vCPU-minutes."]}}